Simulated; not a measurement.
{"formula": "SrCu2GaS4", "space_group": "I-42m", "property": "orbital make-up of the electronic states", "method": {"name": "r²SCAN, with Löwdin's projections of the states", "program": "our DFT code", "known_error": "In our tests on 61 crystals, our DFT code and VASP agreed within 0.05 eV on a centre and 1 point on a share nine times in ten, but another choice of orbitals often changes a share by 10 to 60% of itself, and typically moves a centre by 0.1 eV, or by 0.3 for an early metal's d and 0.7 for a metal's p."}, "notes": ["Our DFT code projects the states on free atoms' orbitals, made orthogonal by Löwdin's method, and our own script averages over energy, so counts and shares are approximate.", "A shell's centre is the mean energy of the middle 80% of its filled states, over all its element's atoms, and its marks are the means around their 10% and 90% points. Its count includes its share of the bonds, so a formally empty shell has one too.", "Energies are from the Fermi level, and states are counted down to −12 eV, or −17 for Ga 4s, Ga 4p and S 3p. A shell may have gaps between its marks, so its centre is a mean and needn't be a level. Weight in a distant band can pull a mark far out, and the centre too.", "Densities of states are of both spins, and are converged to about 5%, except beside narrow peaks and in dips. Those at the Fermi level are averaged over about 0.1 eV, so beside a steep edge they take in its tail.", "The rest of the states lies in shells that aren't named, such as most elements' outer s, or in no orbital, as between the atoms. Most metals' empty p shells aren't projected on, so their neighbours' counts and shares take in part of that weight.", "The empty d shell of Sr is projected on for the shares, and not for the counts.", "The d shell of Sr is wide enough to take in part of the neighbours' states, so its weight at the Fermi level can be too high."], "caution": "The crystal's structure or ground state is in some doubt; see the notes after the results.", "structure": {"cell": {"a": 6.376, "c": 7.788}, "sites": [["Sr", "2a", 0, 0, 0], ["Cu", "4d", 0, 0.5, 0.25], ["Ga", "2b", 0, 0, 0.5], ["S", "8i", 0.2035, 0.2035, 0.3276]], "relaxed_in": "r²SCAN", "starting_structure": "a calculated one from the Alexandria database"}, "values": {"filled_shells": {"Cu 3d": {"electrons_per_atom": 9.6, "centre_eV": -2.32, "lower_mark_eV": -3.9, "upper_mark_eV": -1.2}, "Ga 4s": {"electrons_per_atom": 1.0, "centre_eV": -8.46, "lower_mark_eV": -14.0, "upper_mark_eV": -4.6}, "Ga 4p": {"electrons_per_atom": 1.7, "centre_eV": null, "lower_mark_eV": null, "upper_mark_eV": -2.3}, "S 3p": {"electrons_per_atom": 4.9, "centre_eV": -3.28, "lower_mark_eV": -5.7, "upper_mark_eV": -1.0}}, "states_at_the_fermi_level_per_eV_per_atom": 0.31, "mean_states_per_eV_per_atom_in_ranges_from_the_fermi_level": {"−1.5 to 0 eV": 0.55, "−0.3 to 0 eV": 0.35, "0 to 0.3 eV": 0.33, "0 to 1.5 eV": 0.083}, "shares_at_the_fermi_level_percent": {"S 3p": 49, "Cu 3d": 42, "Ga 4p": 1, "Sr 4d": 1, "the rest": 6}, "states_at_the_fermi_level_per_eV_per_atom_of_its_element": {"Sr 4d": 0.033, "Cu 3d": 0.53, "Ga 4s": 0.005, "Ga 4p": 0.034, "S 3p": 0.3}}, "ground_state": {"method": "r²SCAN", "program": "our DFT code", "energy_above_hull_meV_per_atom": 63, "magnetic_order": "antiferromagnetic", "kind_of_order_is_decided_in_this_method": false}, "notes_on_the_results": {"notes": ["Part of Ga 4p lies far down, among the s bands, which pull its lower mark down to −13.1 eV, and can pull its centre too, which comes out at −7.11 eV, so neither is given as a value.", "Within 1.5 eV of the Fermi level the density of states, per eV and atom and averaged over about 0.1 eV, is highest (1.16) at −1.40 eV. Within 1.5 eV of the Fermi level it is lowest (0.000) at +1.30 eV.", "The remaining notes are on the crystal's structure and ground state.", "The magnetic order is undecided, since the lowest states are too close to rank with confidence. Only some starts reach its moments, and DFT often gives such a metal moments that the real one lacks, so this one's may not be real."]}, "run_times": {"this_property": ["Our DFT code, r²SCAN single point with density of states, 2 runs (16 atoms, 180 k-points, 1,089-point k-mesh for the density of states, spin-polarised): 66 to 67 s each on 16 vCPUs (AMD EPYC).", "Of these, the runs added for the analysis of the shells (methods run: r²SCAN) used 18 vCPU-minutes.", "Of these, the runs added for the analysis of the Fermi level (methods run: r²SCAN) used 18 vCPU-minutes.", "A calculation may also rest on runs that weren't added for it."]}}